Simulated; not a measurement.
{"formula": "La2CoIr3P4", "space_group": "P-4m2", "property": "magnetic moments under pressure", "method": {"name": "r²SCAN, from cells of slightly less and more volume with the shape and atoms relaxed, at 0 K", "program": "dft", "known_error": "In our tests of r²SCAN on three strongly magnetic metals, the net moment's fall with pressure was within 12% of the measured one in two of them, but three times too small in YFe₂, and in 29 crystals whose d ln m/d ln V was 1 or more, another meta-GGA found no magnetic order in half, and typically differed by a factor of two in the rest."}, "notes": ["The values leave out spin–orbit coupling.", "The remaining notes are on the crystal's structure and ground state.", "r²SCAN puts the magnetic metals Cr, Fe and Co too low in energy beside many of their compounds, so one that has been made can seem unstable, most of all where that element is among its competing phases.", "r²SCAN can give a metal moments that are too large, or that the real one lacks, and can choose the wrong order."], "values": {"log_moment_slope_with_log_volume": 1.82, "hydrostatic_bulk_modulus_GPa": 165}, "structure": {"cell": {"a": 4.217, "c": 9.464}, "sites": [["La", "2g", 0, 0.5, 0.2545], ["Co", "1a", 0, 0, 0], ["Ir", "1b", 0.5, 0.5, 0], ["Ir", "2g", 0, 0.5, 0.6116], ["P", "1c", 0.5, 0.5, 0.5], ["P", "1d", 0, 0, 0.5], ["P", "2g", 0, 0.5, 0.8728]], "relaxed_in": "r²SCAN", "starting_structure": "a calculated one from the Alexandria database"}, "ground_state": {"method": "r²SCAN", "program": "dft", "energy_above_hull_meV_per_atom": 29, "magnetic_order": "antiferromagnetic"}, "notes_on_the_results": {"notes": ["With 2% less and more volume (steps of 0.02 in ln V), and the shape and atoms relaxed, in the same magnetic order, the pressure changes by +3.48 and −3.14 GPa, which is a bulk modulus of 165 GPa. Each 1% of volume changes a by 0.33% and c by 0.34%.", "The integral of the spin density's size, which is 0.19 μB per atom, changes by −3.66% when squeezed and by +3.62% when stretched, so d ln m/d ln V is 1.82."]}, "run_times": {"this_property": ["r²SCAN relaxation in a fixed cell, 7 runs (20 atoms, 288 k-points, spin-polarised): from 60 s (5 steps) to 4.4 min (4 steps) on 16 vCPUs, summing to 16 min."]}}